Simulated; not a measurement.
{"formula": "Ag3RuBr6Cl2", "space_group": "C2/m", "property": "magnetic ground state among collinear orders", "method": {"name": "r²SCAN+rVV10", "program": "dft", "known_error": "On oxides and halides that come out as metals without a U in our tests, it told rightly whether a magnet has a net moment or is an antiferromagnet in 25 of 44, and gave moments to 32 of 38 that have no magnetic order. Its competing phases and elements may have used any of our builds. Put on one zero, their energies agreed within 0.13 meV per atom in nine of ten, but about one magnetic run in fifty ended in another state."}, "notes": ["The moments are spins alone, and a site's is that within a sphere whose radius is about 0.4 of its atom's shortest bond. That holds only a third to three quarters of a 4d or 5d ion's spin.", "A label such as Ag2 counts that element's sites, in the structure's order.", "Without a U, r²SCAN+rVV10 can turn an insulating oxide or halide with moments into a metal.", "r²SCAN+rVV10 can give a metal moments that are too large, or that the real one lacks, and can choose the wrong order."], "caution": "Some of these results are doubtful; see the notes after them.", "structure": {"cell": {"a": 14.06, "b": 7.364, "c": 6.093, "beta": 101.11}, "sites": [["Ag", "2a", 0, 0, 0], ["Ag", "4f", 0.25, 0.25, 0.5], ["Ru", "2d", 0, 0.5, 0.5], ["Br", "4i", 0.3774, 0, 0.7431], ["Br", "8j", 0.091, 0.2594, 0.739], ["Cl", "4i", 0.167, 0, 0.249]], "relaxed_in": "r²SCAN+rVV10", "starting_structure": "a calculated one from the Alexandria database"}, "values": {"magnetic_order": "antiferromagnetic", "kind_of_order_is_decided_in_this_method": true, "net_moment_μB_per_formula_unit": 0.0, "site_moments_μB": {"Ag2": [0.13, -0.13, 0.0], "Ru": [1.25, -1.25], "Br1": [0.06, -0.06], "Br2": [0.06, -0.06], "Cl": [0.05, -0.05]}, "list_of_orders": [{"order": "the ground state's order (spins opposed in none of the Ru–Ru pairs at 6.09 Å, all at 7.36 Å and half at 7.94 Å)", "energy_meV_per_magnetic_atom": -9.6}, {"order": "spins opposed in all of the Ru–Ru pairs at 6.09 Å, all at 7.36 Å and half at 7.94 Å", "energy_meV_per_magnetic_atom": -3.0}, {"order": "parallel spins", "energy_meV_per_magnetic_atom": 0}, {"order": "spins opposed in all of the Ru–Ru pairs at 6.09 Å, none at 7.36 Å and all at 7.94 Å", "energy_meV_per_magnetic_atom": 9.1}]}, "ground_state": {"method": "r²SCAN+rVV10", "program": "dft", "energy_above_hull_meV_per_atom": 32}, "notes_on_the_results": {"notes": ["By their coarse meshes of k-points, the list's energies can be several meV off.", "Spins are parallel out to 6.09 Å, and opposed in all of the Ru–Ru pairs at 7.36 Å and in half at 7.94 Å. The spins form alternating (110) layers, 6.5 Å apart.", "This is the lowest state found from 15 collinear starts. The list's distances and energies, per Ru, are from rougher runs with fewer k-points, on the structure relaxed from parallel spins. With the full k-points, and relaxed only where that promised a gain, this state lies 10.7 meV per Ru below parallel spins. Relaxing this order promised next to no gain, so its structure is the one to which the parallel start relaxed. The list leaves out further states, from +10.5 up.", "The ground state leaves out spin–orbit coupling, which is strong on Ru, and can change or remove the moments, and with them the order and any gap."]}}